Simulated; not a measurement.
{"film": "amorphous In–Ga oxide (In:Ga = 1:5)", "defect": "an oxygen vacancy", "method": "Plane-wave PAW DFT in VASP 6.6.1, with the potentials In_d, Ga_d_GW, Zn, O and H, at 450 eV, in a periodic amorphous cell of about 72 metal atoms, made self-consistent at the one k-point (¼, ¼, ¼). Each run begins with a rough one in PBEsol, which in a charged cell gives a BRMIX warning, as it starts from neutral atoms. Every run is a single point at a structure that r²SCAN relaxed in our DFT code, in a cell that a learned potential had quenched. A defect's structure is a minimum from a search about one site. It needn't be the lowest there, nor its charge the stable one. The cell has one defect for about 100 O, and a uniform background cancels any charge. Its O are matched to the perfect film's by the least movement, which also names any vacant site, and a distance from the defect is from the nearest of that site and its H. r²SCAN and LAK are meta-GGAs, and HSE06 is a screened hybrid. A hyperfine coupling, as ESR or ENDOR sees it, is between the cell's one unpaired electron and a nucleus, with the atoms at rest, scalar relativity and no spin–orbit coupling. It has an isotropic (Fermi contact) part and a dipolar one, and its principal values include both. The core's polarisation is included for O, and left out for the metals. The nuclear g-factors are 5.586 for ¹H, −0.758 for ¹⁷O, 1.231 for ¹¹⁵In, 1.344 for ⁶⁹Ga and 0.350 for ⁶⁷Zn, from PySCF's table. An atom's spin is that within its own sphere, so the atoms' spins add up to less than one, and H's small sphere holds only about 37% of a neutral H atom's. The spread is the share of the atoms over which the spin lies, by the participation ratio of their spins' sizes. The pattern's standard deviation is that in field of all the ESR lines together, resolved splittings included, from the couplings of all the cell's In, Ga and H, taken as those isotopes, over all directions, at a g of 2 and in a much greater field. It isn't one line's width, and where one nucleus gives most of it, ESR may see separate lines. In, Ga and Zn count as bonded to O within 2.65, 2.35 and 2.5 Å, and to H within 2.45, 2.2 and 2.25, and H to O within 1.3.", "film's_making": "The film is modelled by 8 cubic, periodic and stoichiometric cells of 180 atoms, with no surface and no hydrogen of their own. A learned potential cooled each from a melt, at 10 K/ps from 1,900 to 700 K, at no pressure. r²SCAN relaxed the cells to zero pressure, though a cube keeps a shear stress of about 1 GPa, and aged them: it put a vacancy (neutral, and +2) or a proton at each O, or a hydride beside each metal atom, relaxed, undid that and relaxed again, and kept any form that was over 0.04 eV lower with no O–O or metal–metal bond. A wider search can still find lower ones. A sputtered or ALD film isn't made so, and its structure may differ.", "known_errors": "Such a form is almost never the stable one, and many sites have none. Of about 2,100, 99% lay over the mean of the two neighbouring charges in HSE06, and a neutral H atom by 1.7 to 3.2 eV. In eight small radicals in r²SCAN, each element's largest principal values were on average within 3% of those of PySCF with all electrons. In another, whose spin lies in a p orbital of O, r²SCAN's isotropic part there was 50% too large, and HSE06's 4%. At a Zn with spin in its d shell, the core's term that is left out can exceed the isotropic coupling. In six defects' cells in r²SCAN, four k-points moved the largest isotropic coupling by at most 3%, though in three the gap closed, so a larger cell, which wasn't tried, might not hold the electron so. LAK's and HSE06's values are at r²SCAN's structure, and would differ at their own. No second code has repeated a film.", "lab_check": "Against the largest principal values at ten nuclei, of interstitial Zn in ZnSe, H in CaF₂, muonium in MgO and the radicals ZnH, GaO and InO, HSE06's median miss was 5%, with eight within 30%, which passes our bars of 15% and three quarters. r²SCAN's was 5%, and LAK's 6%. But the only Ga and In among them, in GaO and InO, were 46 and 68% too small in HSE06, 30 and 44% in r²SCAN, and 10 and 12% in LAK. We found no measured coupling of a vacancy, or in a film.", "series": "Hyperfine couplings: oxygen vacancies in amorphous In–Ga oxide (In:Ga = 1:5)", "cell": {"name": "cell 6, site 110", "atoms_with_no_defect": "In12 Ga60 O108", "side_Å": 13.13, "film's_density_g/cm³": 5.5}, "charge": "+1", "metals_about_the_vacant_site_in_the_perfect_film": "InGa2", "atoms_within_4_Å_of_the_defect_or_described_below,_by_their_numbers_in_this_cell,_xyz_in_Å": "the vacant site: 0.00 0.00 0.00; Ga 43: -0.32 1.12 1.01; O 95: -0.83 -0.27 2.23; O 82: 0.78 -2.32 -0.13; Ga 18: 0.09 -1.88 1.61; In 0: 1.71 -1.11 -1.59; O 141: -1.79 2.18 0.31; O 98: -1.44 0.28 -2.44; O 84: -1.97 -1.90 -0.89; O 120: 1.62 -0.95 2.30; O 124: 0.88 2.24 1.89; O 150: 1.18 0.40 -2.87; In 5: -1.59 2.34 -1.89; O 76: 3.35 -0.77 -0.24; O 160: 0.49 3.38 -0.77; Ga 39: -2.98 -0.69 -1.87; O 118: 0.16 -2.12 -2.93; O 147: -1.42 -2.99 1.69; O 168: -3.45 -0.53 1.32; Ga 38: -3.46 1.25 0.79; Ga 27: -1.02 -3.15 -1.81; Ga 70: 3.21 -1.52 1.51; Ga 23: -0.41 -0.15 -3.87; Ga 16: -2.58 -0.18 2.93; O 88: -3.68 0.86 -1.09; In 4: -2.22 4.47 0.53", "electrons": "one more than O²⁻, OH⁻, H⁻ and H₂ need", "spin's_spread": {"r²SCAN": 0.023, "LAK": 0.024, "HSE06": 0.021}, "atom_with_the_most_spin_in_its_sphere": {"r²SCAN": "Ga 43", "LAK": "Ga 43", "HSE06": "Ga 43"}, "nuclei,_which_are_any_H_and_the_atoms_with_the_most_spin_or_contact_density": [{"nucleus": "⁶⁹Ga of atom 43", "neighbours": "O at 1.86, 1.92 and 1.94 Å; nearest metal Ga at 3.09 Å", "from_the_defect_Å": 1.55, "in_the_perfect_film": "O at 1.82, 1.84, 1.88 and 1.89 Å; nearest metal Ga at 2.77 Å", "moved_from_there_Å": 0.29, "spin_in_s,_p_and_d": {"r²SCAN": "0.166 0.111 0.004", "LAK": "0.169 0.108 0.003", "HSE06": "0.171 0.110 0.007"}, "isotropic_coupling_MHz": {"r²SCAN": 3285, "LAK": 3385, "HSE06": 3359}, "principal_values_MHz": {"r²SCAN": [3214, 3214, 3426], "LAK": [3310, 3311, 3535], "HSE06": [3286, 3287, 3503]}}, {"nucleus": "¹⁷O of atom 95", "neighbours_(and_how_many_O_each_metal_has)": "Ga at 1.88 Å (4 O), Ga at 1.92 Å (3 O), Ga at 1.96 Å (5 O)", "from_the_defect_Å": 2.39, "in_the_perfect_film": "Ga at 1.85 Å (5 O), Ga at 1.88 Å (4 O), Ga at 2.10 Å (5 O)", "moved_from_there_Å": 0.4, "spin_in_s,_p_and_d": {"r²SCAN": "0.009 0.052 0.000", "LAK": "0.009 0.054 0.000", "HSE06": "0.010 0.051 0.000"}, "isotropic_coupling_MHz": {"r²SCAN": -82, "LAK": -83, "HSE06": -85}, "principal_values_MHz": {"r²SCAN": [-71, -72, -103], "LAK": [-72, -73, -103], "HSE06": [-74, -74, -106]}}, {"nucleus": "¹⁷O of atom 141", "neighbours_(and_how_many_O_each_metal_has)": "Ga at 1.94 Å (3 O), Ga at 1.97 Å (5 O), In at 2.22 Å (6 O), In at 2.34 Å (5 O)", "from_the_defect_Å": 2.84, "in_the_perfect_film": "Ga at 1.89 Å (4 O), Ga at 2.03 Å (5 O), In at 2.27 Å (6 O), In at 2.29 Å (5 O)", "moved_from_there_Å": 0.08, "spin_in_s,_p_and_d": {"r²SCAN": "0.008 0.043 0.000", "LAK": "0.008 0.047 0.000", "HSE06": "0.009 0.042 0.000"}, "isotropic_coupling_MHz": {"r²SCAN": -76.2, "LAK": -75.2, "HSE06": -78.6}, "principal_values_MHz": {"r²SCAN": [-67.3, -67.6, -93.7], "LAK": [-66.3, -66.7, -92.6], "HSE06": [-69.6, -70.0, -96.3]}}, {"nucleus": "⁶⁹Ga of atom 16", "neighbours": "O at 1.85, 1.86, 1.87 and 1.88 Å; nearest metal Ga at 2.73 Å", "from_the_defect_Å": 3.91, "in_the_perfect_film": "O at 1.85, 1.87, 1.88, 1.91 and 2.27 Å; nearest metal Ga at 2.76 Å", "moved_from_there_Å": 0.23, "spin_in_s,_p_and_d": {"r²SCAN": "0.006 0.004 0.001", "LAK": "0.005 0.004 0.001", "HSE06": "0.005 0.004 0.001"}, "isotropic_coupling_MHz": {"r²SCAN": 109, "LAK": 98, "HSE06": 100}, "principal_values_MHz": {"r²SCAN": [105, 106, 115], "LAK": [94, 95, 104], "HSE06": [96, 97, 106]}}, {"nucleus": "¹¹⁵In of atom 0", "neighbours": "O at 2.06, 2.11, 2.15, 2.17 and 2.29 Å; nearest metal Ga at 3.15 Å", "from_the_defect_Å": 2.58, "in_the_perfect_film": "O at 2.05, 2.11, 2.14, 2.14, 2.25 and 2.48 Å; nearest metal Ga at 3.11 Å", "moved_from_there_Å": 0.55, "spin_in_s,_p_and_d": {"r²SCAN": "0.005 0.002 0.002", "LAK": "0.003 0.001 0.002", "HSE06": "0.005 0.003 0.002"}, "isotropic_coupling_MHz": {"r²SCAN": 145, "LAK": 104, "HSE06": 129}, "principal_values_MHz": {"r²SCAN": [140, 141, 154], "LAK": [99, 100, 113], "HSE06": [123, 124, 139]}}, {"nucleus": "¹¹⁵In of atom 4", "neighbours": "O at 2.07, 2.09, 2.10, 2.17 and 2.34 Å; nearest metal Ga at 3.26 Å", "from_the_defect_Å": 5.02, "in_the_perfect_film": "O at 2.07, 2.09, 2.10, 2.18 and 2.29 Å; nearest metal Ga at 3.24 Å", "moved_from_there_Å": 0.05, "spin_in_s,_p_and_d": {"r²SCAN": "0.004 0.003 0.001", "LAK": "0.003 0.003 0.001", "HSE06": "0.004 0.003 0.001"}, "isotropic_coupling_MHz": {"r²SCAN": 116, "LAK": 90, "HSE06": 96}, "principal_values_MHz": {"r²SCAN": [112, 112, 122], "LAK": [87, 87, 97], "HSE06": [92, 93, 103]}}], "ESR_pattern's_standard_deviation_mT": {"whole": {"r²SCAN": 132.8, "LAK": 136.1, "HSE06": 135.3}, "without_the_nucleus_that_adds_most": {"r²SCAN": 20.1, "LAK": 15.2, "HSE06": 17.4}}, "run_times": ["r²SCAN single point with spin, and hyperfine couplings, in VASP (179 atoms): 1,921 s on 16 vCPUs (AMD EPYC).", "LAK single point with spin, and hyperfine couplings, in VASP (179 atoms): 2,142 s on 16 vCPUs (Intel Xeon).", "HSE06 single point with spin, and hyperfine couplings, in VASP (179 atoms): 4,819 s on 32 vCPUs (AMD EPYC)."]}